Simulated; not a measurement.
{"formula": "PaCuGe", "space_group": "P-6m2", "property": "electric field gradients and quadrupole couplings", "method": {"name": "r²SCAN", "program": "dft", "known_error": "In our tests on 74 crystals, 83 quadrupole couplings of various elements lay typically 10% from the measured ones, and within 25% four times in five, though small ones can be far off."}, "notes": ["The gradients are for atoms at rest. Vzz is the tensor's principal value of largest size. A coupling is the size of eQVzz/h, for the isotope's tabulated quadrupole moment Q (Stone, IAEA, INDC(NDS)-0833, 2021).", "Spin–orbit coupling is left out, which can move the gradients at and beside Pa. In our tests it moved some heavy elements' by next to nothing, and Bi's in Bi₂Se₃ by over half.", "The remaining notes are on the crystal's structure and ground state.", "Few compounds of Pa have been made, so a missing competing phase is likelier than usual.", "DFT can miss strong correlation in the 5f bands of protactinium, so the real states at the Fermi level may be quite different."], "caution": "Some of these results are doubtful; see the notes after them.", "structure": {"cell": {"a": 4.082, "c": 3.936}, "sites": [["Pa", "1a", 0, 0, 0], ["Cu", "1d", "1/3", "2/3", 0.5], ["Ge", "1f", "2/3", "1/3", 0.5]], "relaxed_in": "r²SCAN", "starting_structure": "a calculated one, made by putting other elements into a structure from the Materials Project or the Crystallography Open Database and relaxing it with the learned potential PET-OMat"}, "values": {"sites": {"Pa": {"Vzz_1e21_V_per_m2": null}, "Cu": {"Vzz_1e21_V_per_m2": -0.34, "asymmetry": 0.0, "Vzz_axis": "along c", "isotope": "63Cu", "quadrupole_coupling_size_MHz": 1.8, "highest_NQR_line_MHz": 0.898}, "Ge": {"Vzz_1e21_V_per_m2": -1.7, "asymmetry": 0.0, "isotope": "73Ge", "quadrupole_coupling_size_MHz": 8.04, "highest_NQR_line_MHz": 1.34}}}, "ground_state": {"method": "r²SCAN", "program": "dft", "energy_above_hull_meV_per_atom": 7, "magnetic_order": "none"}, "notes_on_the_results": {"notes": ["In 10²¹ V/m², Vzz comes out as +4.74 (asymmetry 0.00) at Pa. That isn't given as a value, since the f shell may be partly filled, and this calculation can't be relied on for which of its orbitals are filled.", "By Löwdin's projections, Cu's d orbitals hold 9.59 electrons, and dxy + dx²−y² − (dxz + dyz)/2 − dz² is −0.03, with z along the axis of Vzz. These counts move charge from anions to cations, so they compare only between sites with like neighbours, and to about 0.03 electron. A positive imbalance makes Vzz more positive, but uneven p orbitals, which aren't counted, often outweigh it.", "At Ge, a coarser mesh of k-points may change the gradient by up to a quarter, or by 0.04 × 10²¹ V/m² where it is small.", "The remaining notes are on the crystal's structure and ground state.", "The crystal lies 7 meV per atom above another structure of this formula, one from OQMD in space group P6_3/mmc."]}, "run_times": {"this_property": ["r²SCAN single point with electric field gradients (3 atoms, 20,412 k-points): 64 s on 16 vCPUs (Intel Xeon).", "r²SCAN single point with electric field gradients (3 atoms, 8,400 k-points): 89 s on 4 vCPUs (Intel Xeon).", "r²SCAN single point (3 atoms, 4,352 k-points): 50 s on 4 vCPUs (Intel Xeon).", "Together these used 26 vCPU-minutes."]}}